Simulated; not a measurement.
{"formula": "RbSb(SO4)2", "space_group": "R32", "property": "spin–orbit splittings at the band edges", "method": {"name": "r²SCAN with spin–orbit coupling", "program": "dft", "known_error": "In our tests on 11 semiconductors with no atom heavier than tellurium, r²SCAN's split-off energies were typically 5% under the measured ones (in Carrier and Wei, arXiv:cond-mat/0403409), while its gaps are usually too narrow, and its spin splittings have had only one test against measurement (Sakano et al., arXiv:1205.3005)."}, "notes": ["The bands, and so the gap, were made self-consistent with spin–orbit coupling, with no atom moved.", "Coordinates of k are in the reciprocal axes of the conventional cell.", "The remaining notes are on the crystal's structure and ground state.", "The gap in r²SCAN is typically 20 to 30% too narrow, by our tests.", "With spin–orbit coupling a gap in r²SCAN is usually too narrow, so it needn't be nearer the real one than the gap without."], "structure": {"cell": {"a": 4.993, "c": 25.669}, "sites": [["Rb", "3a", 0, 0, 0], ["Sb", "3b", 0, 0, 0.5], ["S", "6c", 0, 0, 0.2438], ["O", "6c", 0, 0, 0.3002], ["O", "18f", 0.0083, 0.7236, 0.2234]], "relaxed_in": "r²SCAN", "starting_structure": "a calculated one, made by putting other elements into a structure from the Materials Project or the Crystallography Open Database and relaxing it with the learned potential PET-OMat"}, "values": {"r²SCAN_gap_without_the_coupling_eV": 4.34, "r²SCAN_gap_with_the_coupling_eV": 4.03, "valence_top_at": "near k = (0.28, 0, 0.28)", "conduction_bottom_at": "near k = (0.03, 0, 0.36)", "valence_spin_splitting_meV": 6, "conduction_spin_splitting_meV": 17, "conduction_spin_splitting_coefficient_α_eV_Å": 0.1}, "ground_state": {"method": "r²SCAN", "program": "dft", "energy_above_hull_meV_per_atom": 54, "magnetic_order": "none"}, "notes_on_the_results": {"notes": ["Without the coupling, neither edge is a threefold level that lies clear of the other bands, so no split-off energy is given.", "Spins at the valence edge: the band's two branches lie 6.2 meV apart. The edge is a valley away from the k-points at which time reversal makes them meet, so it has no linear coefficient.", "Spins at the conduction edge: the band's two branches lie 17 meV apart. The edge lies 0.097 Å⁻¹ from Γ, where time reversal makes them meet, and 2.8 meV lower than the band there. Near Γ they part by 2αk, with a linear coefficient α of 0.10 eV Å along [0 0 1] and 0.06 across it. The spins keep mostly to one axis, along [0 0 1]. Their component along it makes up 100% of their squared length, with each direction of k weighted by its splitting squared. But the spin–orbit field that splits the branches keeps less to one axis than the spins do, since they follow it more fully along some axes than along others. The field's share, which is the largest α² over the sum of α² along α's three principal axes, is 56%, and counts as the overall share. Rashba's pattern makes up 0% of the spins' squared length, with the same weights.", "The remaining notes are on the crystal's structure and ground state.", "The crystal lies 54 meV per atom above another structure of this formula, one built by analogy with a form of KSbS₂O₈, in space group P2_1/c."]}, "run_times": {"this_property": ["r²SCAN+SOC single point with band energies (12 atoms, 50 k-points, with a search for the band edges over many further k-points): 43 s on 16 vCPUs (Intel Xeon)."]}}